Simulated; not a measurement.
{"formula": "TmBi", "space_group": "Fm-3m", "property": "Seebeck coefficient against doping and temperature", "of": {"carriers": "electrons"}, "method": {"name": "Boltzmann equation at a constant relaxation time, on r²SCAN's bands with spin–orbit coupling and without rVV10", "program": "VASP 6.6.1 and BoltzTraP2 26.3.1", "known_error": "In our tests on six undoped semimetals at 300 K, it had the wrong sign in four, and missed the measured coefficients by 9 to 177 μV/K. In later tests with our DFT code on ScAs and WSi₂, whose bands overlap by over 1 eV, it had the right signs, and missed their small coefficients by up to 7 μV/K. Our only test on a doped crystal whose bands overlap by over 0.1 eV in r²SCAN was Cu₃SbSe₄, which is really a semiconductor, and there it missed measured coefficients by up to 340 μV/K."}, "notes": ["The bands are VASP's, with its own PAW files, since our DFT code can't give spin–orbit coupling with the PAW files that we made to hold 4f in the core. So their gap without the coupling can differ from the ground state's.", "Each mass is that of one parabolic band with as many electrons and the same conductivity or Seebeck coefficient. Those are of the electrons alone, and count the undoped crystal's own among them.", "While one sign of carrier conducts, the coefficient depends on how the relaxation time changes with energy, and not on its length. The second set of values has scattering in proportion to the density of states, which in doped crystals missed measurements by more, nearly always falling short, and sometimes had the wrong sign. Among undoped semimetals it had the measured sign in CoSi, NbP, NbAs, TaAs and ScAs, but on r²SCAN's bands not in Fe₂VAl.", "Doping only moves the Fermi level in the static crystal's bands, which is crude at 10²¹ per cm³. Phonon drag and polarons are left out, and whether the crystal can be so doped or so heated isn't calculated.", "The remaining notes are on the crystal's structure and ground state.", "Tm is calculated as trivalent, with its 4f electrons held in the core, so their moment and levels are left out. Its PAW file is pslibrary's, regenerated with an added f projector that was set by agreement with VASP.", "The ground state's values with spin–orbit coupling are our DFT code's without it, plus the changes that VASP finds in r²SCAN, since our DFT code can't add it with our PAW files that hold 4f electrons in the core."], "caution": "Some of these results are doubtful; see the notes after them.", "structure": {"cell": {"a": 6.195}, "sites": [["Tm", "4a", 0, 0, 0], ["Bi", "4b", 0.5, 0.5, 0.5]], "relaxed_in": "r²SCAN+rVV10", "starting_structure": "a calculated one from the Materials Project"}, "values": {"net_doping_per_cm3": [1e+18, 1e+19, 1e+20, 1e+21], "seebeck_coefficient_microvolt_per_K": {"300 K": [-6, -6, -7, -8], "600 K": [-12, -12, -13, -17], "900 K": [-18, -18, -19, -24]}, "seebeck_coefficient_with_scattering_by_density_of_states_microvolt_per_K": {"300 K": [1, 1, 1, 0], "600 K": [1, 1, 1, -1], "900 K": [2, 2, 1, 0]}, "conductivity_over_relaxation_time_1e18_per_ohm_m_s": {"300 K": [140, 140, 140, 170], "600 K": [140, 140, 140, 170], "900 K": [140, 140, 140, 170]}, "undoped_seebeck_coefficient_microvolt_per_K": {"300 K": -6, "600 K": -12, "900 K": -18}, "undoped_seebeck_coefficient_with_scattering_by_density_of_states_microvolt_per_K": {"300 K": 1, "600 K": 1, "900 K": 2}, "undoped_conductivity_over_relaxation_time_1e18_per_ohm_m_s": {"300 K": 140, "600 K": 140, "900 K": 140}, "undoped_carriers_of_each_sign_per_cm3": {"300 K": 6.4e+20, "600 K": 6.6e+20, "900 K": 6.9e+20}, "fermi_level_above_the_conduction_band_bottom_eV": {"300 K": [0.47, 0.47, 0.49, 0.67], "600 K": [0.47, 0.47, 0.49, 0.66], "900 K": [0.46, 0.46, 0.48, 0.66]}, "conductivity_mass_in_electron_masses": {"300 K": [0.26, 0.26, 0.27, 0.32], "600 K": [0.26, 0.26, 0.27, 0.32], "900 K": [0.27, 0.27, 0.28, 0.33]}, "seebeck_mass_in_electron_masses": {"300 K": [0.58, 0.58, 0.6, 0.71], "600 K": [0.59, 0.59, 0.6, 0.71], "900 K": [0.61, 0.61, 0.62, 0.72]}, "highest_power_factor_over_relaxation_time_1e10_W_per_m_K2_s": {"300 K": 1.2, "600 K": 4.7, "900 K": 10}, "doping_at_that_power_factor_per_cm3": {"300 K": 1e+21, "600 K": 1e+21, "900 K": 1e+21}, "seebeck_coefficient_at_that_power_factor_microvolt_per_K": {"300 K": -8, "600 K": -17, "900 K": -24}, "overlap_of_these_bands_eV": 1.51}, "ground_state": {"method": "r²SCAN+rVV10", "program": "our DFT code", "energy_above_hull_meV_per_atom": 0, "magnetic_order_without_4f_moments": "none"}, "notes_on_the_results": {"notes": ["The undoped crystal's own electrons and holes change the coefficient by 10 μV/K or more up to 10²¹ per cm³ at 300 K, up to 10²¹ at 600 K and up to 10²¹ at 900 K, and the second set's often at heavier doping and lower temperature too. Those values hang on the overlap, and on giving electrons and holes the same relaxation time. r²SCAN can close a real gap. In our DFT code and without spin–orbit coupling, HSE06 gives these bands no gap.", "The bands have an overlap of 1.51 eV, against an overlap of 1.02 eV without spin–orbit coupling. A narrow gap or an overlap can change much with the method, and these results with it. The 4f electrons of Tm are held in the core. That leaves out their moments, which would scatter the carriers, and their levels, which may lie in the gap and trap them.", "Within 0.3 eV of their bottom, the conduction bands have minima at X (3 valleys). Valleys with a barrier of under 15 meV between them count as one.", "BoltzTraP2 interpolated the bands from 640 k-points that symmetry leaves distinct, and misses further points in and around the overlap by about 1 meV.", "If the real crystal has a gap, even HSE06 may leave it too narrow or closed, since the structure was relaxed without one, which can move the bonds that set it.", "The undoped values hang on the overlap, and the coefficient above all on the assumption that electrons and holes have the same relaxation time. At 300, 600 and 900 K the two sets disagree even in its sign, so the bands alone don't settle it.", "The highest power factor is sought among the dopings of 10¹⁷ to 10²¹ per cm³ that give the coefficient the carriers' own sign, and leave the Fermi level within 0.5 eV of the overlap. At 300, 600 and 900 K it is still rising at one of those limits. At 300, 600 and 900 K its coefficient is under 100 μV/K in size, so the carriers' own conduction of heat would leave a poor thermoelectric."]}, "run_times": {"this_property": ["VASP, r²SCAN single point, 2 runs (2 atoms): 17 s (5×5×5 k-mesh, light settings) and 48 s (12×12×12 k-mesh) on 4 vCPUs (AMD EPYC).", "VASP, r²SCAN single point with band energies (2 atoms, 9×9×9 k-mesh, bands at 72 k-points): 70 s on 4 vCPUs (AMD EPYC).", "VASP, r²SCAN+SOC single point with band energies, 4 runs (2 atoms, 1,024 k-points): from 5.0 min (bands at 35 k-points) to 22 min (bands at 241 k-points) on 4 vCPUs (AMD EPYC), summing to 57 min.", "BoltzTraP2, band interpolation and Boltzmann transport (2 atoms, 8 bands, 640 irreducible k-points): 46 s on 4 vCPUs (AMD EPYC).", "BoltzTraP2, band interpolation and search for valleys (2 atoms, 8 bands, 640 irreducible k-points): 32 s on 4 vCPUs (AMD EPYC).", "Together these used 4.0 vCPU-hours."]}}